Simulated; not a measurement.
{"formula": "CsAgZnCl5", "space_group": "C2/c", "property": "electric field gradients and quadrupole couplings", "method": {"name": "r²SCAN+rVV10", "program": "dft", "known_error": "In our tests on 74 crystals, none a known magnet or with a U, 83 quadrupole couplings lay typically 10% from the measured ones, but small ones can be far off, and in four salts with nearly degenerate d orbitals Fe's Mössbauer splittings were mostly 1.6 to 3 times too large."}, "notes": ["The gradients are for atoms at rest. Vzz is the tensor's principal value of largest size. A coupling is the size of eQVzz/h, for the isotope's tabulated quadrupole moment Q (Stone, IAEA, INDC(NDS)-0833, 2021). A site's number counts its element's sites in the structure's order.", "The gradients are those of the magnetic state, whose order, uneven filling of the orbitals or slight distortion can give a site a gradient or an asymmetry that the structure's symmetry forbids. Where it makes a site's atoms differ, the largest is given. An NQR line leaves out the hyperfine field of that order, which would split it.", "The remaining notes are on the crystal's structure and ground state.", "r²SCAN+rVV10 can choose the wrong magnetic order, or give one to a crystal that really has none."], "caution": "The crystal's structure or ground state is in some doubt; see the notes after the results.", "values": {"sites": {"Cs": {"Vzz_1e21_V_per_m2": 4.55, "asymmetry": 0.13, "isotope": "133Cs", "quadrupole_coupling_size_MHz": 0.378, "highest_NQR_line_MHz": 0.081}, "Ag": {"Vzz_1e21_V_per_m2": -5.53, "asymmetry": 0.49}, "Zn": {"Vzz_1e21_V_per_m2": -3.59, "asymmetry": 0.72, "isotope": "67Zn", "quadrupole_coupling_size_MHz": 10.6, "highest_NQR_line_MHz": 2.93}, "Cl1": {"Vzz_1e21_V_per_m2": 25.0, "asymmetry": 0.2, "Vzz_axis": "along c", "isotope": "35Cl", "quadrupole_coupling_size_MHz": 49.3, "highest_NQR_line_MHz": 24.8}, "Cl2": {"Vzz_1e21_V_per_m2": 14.2, "asymmetry": 0.72, "Vzz_axis": "at 41° to its shortest bond (to Zn)", "isotope": "35Cl", "quadrupole_coupling_size_MHz": 28.0, "highest_NQR_line_MHz": 15.1}, "Cl3": {"Vzz_1e21_V_per_m2": 12.3, "asymmetry": 0.25, "Vzz_axis": "towards a neighbouring Zn", "isotope": "35Cl", "quadrupole_coupling_size_MHz": 24.3, "highest_NQR_line_MHz": 12.3}}}, "structure": {"cell": {"a": 9.203, "b": 11.835, "c": 8.988, "beta": 109.88}, "sites": [["Cs", "4e", 0, 0.3596, 0.25], ["Ag", "4a", 0, 0, 0], ["Zn", "4e", 0, 0.7031, 0.25], ["Cl", "4e", 0, 0.0685, 0.25], ["Cl", "8f", 0.1128, 0.1857, 0.6076], ["Cl", "8f", 0.1786, 0.3985, 0.9332]], "relaxed_in": "r²SCAN+rVV10", "starting_structure": "a calculated one from the Alexandria database"}, "ground_state": {"method": "r²SCAN+rVV10", "program": "dft", "energy_above_hull_meV_per_atom": 59, "magnetic_order": "antiferromagnetic"}, "notes_on_the_results": {"notes": ["By Löwdin's projections, Cl1's p orbital along the axis of Vzz holds 1.57 electrons, and the two across it 1.93 each on average; Cl2's p orbital along the axis of Vzz holds 1.72 electrons, and the two across it 1.89 each on average; Cl3's p orbital along the axis of Vzz holds 1.78 electrons, and the two across it 1.92 each on average. These counts move charge from anions to cations, so they compare only between sites with like neighbours, and to about 0.03 electron. In our tests such counts followed large changes of a gradient, but not always those of about 10%.", "The remaining notes are on the crystal's structure and ground state.", "In r²SCAN+rVV10, a gap as narrow as this crystal's is often half the real one, or less."]}, "run_times": {"this_property": ["r²SCAN+rVV10 single point with electric field gradients (16 atoms, 100 k-points, spin-polarised): 50 s on 16 vCPUs (Intel Xeon).", "r²SCAN+rVV10 single point (16 atoms, 100 k-points, spin-polarised): 35 s on 16 vCPUs (AMD EPYC).", "Together these used 23 vCPU-minutes."]}}